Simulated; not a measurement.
{"material": "amorphous Si₆₆Zr₂₂Ba₁₂ oxynitride with 66% N", "nominal_atomic_percent": {"Ba": 4.97, "N": 38.65, "O": 19.91, "Si": 27.35, "Zr": 9.12}, "how_its_cells_were_made": "The learned potential PET-MAD-S 1.6 cooled 6 melts of about 99 atoms (starting temperature 3700 to 4400 K) at 81 to 96 K/ps, with its pressure corrected to DFT's, to 45% of their starting temperature, and then to 300 K in a few ps. VASP, in r²SCAN+rVV10 without spin, then relaxed each glass's atoms and volume at 0 K. Springs kept the hot anions from pairing. So fast a quench leaves more disorder than a real glass has, and the composition may really crystallise or unmix.", "cell": "Number 4 of 6. One cell's values scatter about the glass's.", "atoms_in_the_cell": {"Ba": 5, "N": 38, "O": 20, "Si": 27, "Zr": 9}, "structure": {"method": "A learned potential's quench, last relaxed in r²SCAN+rVV10 by our DFT code.", "cubic_cell_side_angstrom": 11.042, "positions_angstrom": {"Ba": [[2.61, 1.84, 5.42], [9.63, 0.87, 4.94], [8.17, 7.58, 0.15], [4.42, 10.08, 1.57], [8.02, 4.4, 2.79]], "N": [[10.93, 4.7, 8.35], [9.32, 6.65, 3.74], [1.53, 0.22, 9.04], [4.89, 7.06, 3.12], [4.63, 8.59, 8.52], [6.99, 7.35, 5.11], [0.56, 5.18, 1.97], [2.45, 1.14, 1.03], [10.58, 8.05, 1.2], [5.12, 9.15, 4.68], [4.3, 5.4, 9.96], [0.88, 10.14, 1.6], [0.78, 8.86, 4.42], [2.23, 7.84, 2.05], [9.73, 10.7, 0.13], [2.6, 4.36, 7.51], [5.36, 3.3, 3.39], [1.9, 6.63, 8.5], [0.95, 0.96, 3.55], [5.35, 3.2, 6.38], [0.27, 2.54, 1.22], [4.27, 0.31, 10.23], [2.48, 3.28, 2.95], [6.24, 5.53, 0.98], [6.02, 3.53, 9.53], [9.39, 10.06, 2.88], [5.5, 1.04, 5.29], [0.13, 6.7, 6.31], [1.72, 4.51, 10.54], [1.63, 8.48, 10.27], [0.79, 9.08, 7.45], [9.37, 8.69, 5.95], [6.56, 10.01, 6.78], [3.53, 5.22, 1.72], [1.98, 5.98, 4.14], [4.11, 0.69, 7.57], [4.25, 3.12, 0.67], [7.43, 9.99, 9.67]], "O": [[7.66, 2.77, 4.7], [4.61, 7.63, 0.47], [6.67, 1.41, 8.04], [10.29, 7.35, 8.83], [7.22, 5.8, 9.6], [5.84, 5.84, 7.37], [9.9, 10.82, 8.0], [8.57, 3.3, 8.69], [7.2, 10.76, 4.04], [10.77, 2.22, 9.58], [6.95, 8.66, 2.57], [7.25, 10.81, 1.27], [0.72, 0.59, 6.4], [8.69, 5.73, 7.3], [7.75, 1.56, 10.46], [3.11, 2.36, 9.52], [7.33, 7.77, 7.96], [9.98, 4.4, 10.82], [3.59, 7.31, 5.99], [2.88, 10.12, 3.6]], "Si": [[7.78, 10.1, 2.67], [10.25, 9.77, 1.49], [0.06, 8.44, 5.96], [5.4, 1.55, 6.92], [3.35, 4.51, 0.06], [1.27, 10.33, 3.35], [0.85, 7.98, 8.81], [1.56, 4.94, 8.82], [1.51, 1.95, 2.27], [3.1, 0.79, 8.9], [0.52, 10.78, 7.74], [6.05, 10.5, 5.19], [2.05, 4.98, 2.78], [3.6, 1.73, 11.02], [10.03, 3.61, 9.34], [6.07, 7.97, 3.83], [10.26, 6.11, 7.64], [5.99, 4.98, 10.44], [6.05, 2.66, 4.79], [0.34, 4.14, 0.65], [1.22, 8.52, 0.89], [8.1, 11.04, 10.84], [7.3, 6.16, 8.02], [4.87, 6.41, 1.58], [8.63, 7.53, 4.93], [4.13, 3.54, 2.35], [7.26, 2.46, 9.2]], "Zr": [[3.08, 8.03, 3.91], [2.12, 6.0, 6.25], [3.53, 7.5, 9.78], [5.46, 8.0, 6.65], [5.53, 10.38, 8.85], [8.39, 9.54, 7.74], [4.62, 4.18, 7.99], [0.13, 7.02, 3.0], [0.47, 0.86, 10.86]]}}, "density": {"method": "The volume that VASP's r²SCAN+rVV10 gave after the learned potential's quench.", "known_error": "It was 4% from the measured density (root mean square) in 45 oxide glasses and dense films.", "g_per_cm3": 3.85}, "thermal_conductivity": {"method": "Calculated by the harmonic theory of Allen and Feldman, in r²SCAN+rVV10 without spin, by our plane-wave PAW DFT code. That relaxed the cell's atoms again at its volume, to 0.003 eV/Å, and found its force constants by perturbation theory, at 500 eV and Γ. They were interpolated to 4×4×4 wavevectors, with the long-ranged forces of the Born charges. A mode's diffusivity sums its couplings to the others by the heat flux, and we gave that sum's delta function a Gaussian's standard deviation of 1.5 meV, which is four spacings of the lower half of the modes. The modes have Bose–Einstein statistics, and the structure is frozen at every temperature. Anharmonicity, the long free paths of sound waves, any electrons' heat and a film's interfaces are left out.", "known_error": "It usually reads low, and it failed its check on films. For about 55 bulk oxide glasses at room temperature, it gave a median 0.8 of the measured value, and 0.65 to 1.1 for eight in ten. About a quarter of those were measured as diffusivities, which we multiplied by our own heat capacities. For 19 oxide and nitride films the median was 0.8 too, but that range was 0.5 to 1.6, and it predicted the changes between one laboratory's films no better than assuming none. In–Zn and In–Ga–Zn oxides read 0.45 to 0.75, and no oxide of Hf or Zr could be checked. Other temperatures are nearly unchecked, and the cold values can be much lower still, as Si₃N₄'s was at 100 K.", "at_300_k_w_per_m_k": 0.735, "along_x_y_and_z_at_300_k_w_per_m_k": [0.724, 0.668, 0.813], "by_temperature_w_per_m_k": {"100 K": 0.322, "150 K": 0.472, "200 K": 0.584, "250 K": 0.67, "300 K": 0.735, "400 K": 0.824, "500 K": 0.879, "600 K": 0.914}}, "dielectric_response": {"method": "Perturbation theory in r²SCAN+rVV10 by our DFT code, on a shifted 2×2×2 mesh, with the ions' part from the harmonic modes at Γ. One soft mode can dominate that part in a cell.", "known_error": "These weren't themselves checked against measurements. In 356 oxide cells both constants were a median 2% above those of a method in VASP, whose static constant erred by about 25% against measured oxides. That one was 1.6 to 1.8 times too high for five of nine films with much La or Zr, and only 0.4 to 0.6 of the four highest measured constants, those of Nb₂O₅, SrTa₂O₆, LaLuO₃ and a bismuth borate.", "electronic_dielectric_constant": 4.12, "static_dielectric_constant": 11.3, "mean_born_charges_e": {"Ba": 2.77, "N": -2.6, "O": -2.12, "Si": 3.21, "Zr": 4.52}}, "run_times": ["r²SCAN+rVV10 relaxation, perturbation theory with a field and Allen–Feldman sums in our DFT code (99 atoms): 449 s on 16 vCPUs (AMD EPYC)."]}